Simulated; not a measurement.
{"formula": "ZrNbAs", "space_group": "I4/mmm", "property": "Bader charges", "method": {"name": "r²SCAN, with Bader's analysis of the density", "program": "our DFT code", "known_error": "In our tests on over 100 crystals, our DFT code's and VASP's mean charges of an element differed by 0.01 e in the median, and by about 0.3 e at most, in perchlorates, where our DFT code's match a calculation with all the electrons."}, "notes": ["A Bader charge is not an oxidation state: in a salt it's usually smaller, and in an alloy it also counts how the atoms share the space.", "Our own script averages the atoms' charges, and gives any maximum of the density on a bond between two like atoms of a non-metal or metalloid to those atoms.", "Electrons between the atoms, as in an electride, count as an atom's unless the density has a maximum there."], "caution": "The crystal's structure or ground state is in some doubt; see the notes after the results.", "structure": {"cell": {"a": 3.9, "c": 14.547}, "sites": [["Zr", "4e", 0, 0, 0.1733], ["Nb", "4c", 0, 0.5, 0], ["As", "4e", 0, 0, 0.3633]], "relaxed_in": "r²SCAN", "starting_structure": "a calculated one from the Open Quantum Materials Database"}, "values": {"mean_charges_e": {"Zr": 1.36, "Nb": 0.4, "As": -1.76}, "mean_basin_volumes_Å3": {"Zr": 15.7, "Nb": 16.3, "As": 23.4}}, "ground_state": {"method": "r²SCAN", "program": "our DFT code", "energy_above_hull_meV_per_atom": 36, "magnetic_order": "none"}, "notes_on_the_results": {"notes": ["The remaining notes are on the crystal's structure and ground state.", "The crystal lies 36 meV per atom above another structure of this formula, one built by analogy with a form of ZrNbP, in space group Pnma."]}, "run_times": {"this_property": ["Our DFT code, r²SCAN single point with Bader charges (6 atoms, 800 k-points): 22 s on 4 vCPUs (Intel Xeon)."]}}